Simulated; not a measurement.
{"formula": "Nd2O3", "space_group": "P-3m1", "property": "effective masses", "method": {"name": "r²SCAN without spin–orbit coupling or phonons, as the bare bands' conductivity masses, averaged over each edge's carriers at 300 K", "program": "Our DFT code and BoltzTraP2 26.3.1", "known_error": "We have no test with 4f electrons in the core, and in our tests against HSE06 with spin–orbit coupling, r²SCAN's mean masses were 8% off for the electrons of 12 semiconductors and 13% off for the holes of nine, which were mostly too light."}, "notes": ["A carrier's mass is the harmonic mean over directions.", "The distance to the next band is the least at one k-point, among the states within 0.1 eV of the edge.", "Real 4f levels, which are left out, can lie within the gap, and then take the place of a band edge.", "The remaining notes are on the crystal's structure and ground state.", "A real form can lie above another if it is made at high pressure or temperature. DFT can also misrank two forms, as r²SCAN puts rutile above anatase, and hcp Co above bcc.", "Nd is calculated as trivalent, with its 4f electrons held in the core, so their moment and levels are left out. Its PAW file is pslibrary's, regenerated with an added f projector that was set by agreement with VASP.", "The gap in r²SCAN is usually too narrow, but the 4f levels that are left out, above all Pr's and Tb's, can really lie inside a wide gap, and make the real one narrower still."], "caution": "The crystal's structure or ground state is in some doubt; see the notes after the results.", "structure": {"cell": {"a": 3.851, "c": 6.03}, "sites": [["Nd", "2d", "1/3", "2/3", 0.2478], ["O", "1a", 0, 0, 0], ["O", "2d", "1/3", "2/3", 0.6454]], "relaxed_in": "r²SCAN", "starting_structure": "a calculated one from the Materials Project"}, "values": {"electron_mass_mₑ": 0.81, "electron_masses_by_direction_mₑ": {"in the ab plane": 0.75, "along c": 0.97}, "electron_density_of_states_mass_mₑ": 1.3, "effective_density_of_conduction_states_at_300_K_per_cm3": 3.5e+19, "conduction_bottom_at": "K", "distance_to_the_next_conduction_band_eV": 1.49, "hole_mass_mₑ": 1.9, "hole_masses_by_direction_mₑ": {"in the ab plane": 2.6, "along c": 1.2}, "hole_density_of_states_mass_mₑ": 2.2, "effective_density_of_valence_states_at_300_K_per_cm3": 8e+19, "valence_top_at": "Γ", "distance_to_the_next_valence_band_eV": 0.22}, "ground_state": {"method": "r²SCAN", "program": "our DFT code", "energy_above_hull_meV_per_atom": 6, "magnetic_order_without_4f_moments": "none"}, "notes_on_the_results": {"notes": ["The remaining notes are on the crystal's structure and ground state.", "The crystal lies 6 meV per atom above another structure of this formula, a measured one (COD 1537846) in space group Ia-3."]}, "run_times": {"this_property": ["Our DFT code, r²SCAN single point with band energies, 5 runs (5 atoms, 144 k-points): from 7 s (bands at 82 k-points) to 13 s (bands at 320 k-points) on 4 vCPUs (AMD EPYC), summing to 44 s.", "BoltzTraP2, band interpolation and Boltzmann transport (5 atoms, 4 bands, 419 irreducible k-points): 12 s on 4 vCPUs (AMD EPYC).", "Together these used 3.7 vCPU-minutes."]}}